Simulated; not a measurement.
{"formula": "BaScF6", "space_group": "R-3m", "property": "magnetic ordering temperature, exchange couplings and magnons", "method": {"name": "r²SCAN linear response, with a classical Monte Carlo", "program": "The DFT code and UppASD 6.0.2"}, "notes": ["These values belong to the calculated collinear order, which may well not be the real one, and another order would have others.", "The spins are turned slightly, with all the electrons free to relax, and the energy is mapped on E = −Σ J e·e over pairs of unit vectors, so a positive J favours parallel spins.", "The Curie–Weiss temperature is much rougher than an ordering temperature, and can have the wrong sign where couplings compete.", "A coupling's neighbours are the number of such pairs that an atom of its first site has, on average.", "The remaining notes are on the crystal's structure and ground state.", "r²SCAN can give a metal moments that are too large, or that the real one lacks, and can choose the wrong order."], "caution": "Some of these results are doubtful; see the notes after them.", "structure": {"cell": {"a": 7.426, "c": 7.579}, "sites": [["Ba", "3a", 0, 0, 0], ["Sc", "3b", 0, 0, 0.5], ["F", "18h", 0.1213, 0.8787, 0.6674]], "relaxed_in": "r²SCAN", "starting_structure": "a calculated one from the Alexandria database"}, "values": {"curie_temperature_K": 89, "mean_field_temperature_K": 172, "curie_weiss_temperature_K": 172, "model_keeps_the_order": true, "magnon_bandwidth_meV": 1010, "spin_wave_stiffness_meV_Å2": 312, "exchange_stiffness_pJ_per_m": 1.0, "mean_spins_with_what_they_induce_μB": {"F": 0.17}, "chief_couplings": [{"pair": "F–F", "distance_Å": 2.7, "neighbours": 2, "J_meV": 9.2}, {"pair": "F–F", "distance_Å": 2.73, "neighbours": 2, "J_meV": 14.5}, {"pair": "F–F", "distance_Å": 2.77, "neighbours": 1, "J_meV": 0.01}, {"pair": "F–F", "distance_Å": 2.98, "neighbours": 2, "J_meV": 0.9}, {"pair": "F–F", "distance_Å": 3.46, "neighbours": 4, "J_meV": -0.09}, {"pair": "F–F", "distance_Å": 3.84, "neighbours": 2, "J_meV": -2.4}, {"pair": "F–F", "distance_Å": 4.72, "neighbours": 2, "J_meV": -0.7}, {"pair": "F–F", "distance_Å": 5.24, "neighbours": 4, "J_meV": 0.9}]}, "ground_state": {"method": "r²SCAN", "program": "dft", "energy_above_hull_meV_per_atom": 129, "magnetic_order": "ferromagnetic", "kind_of_order_is_decided_in_this_method": false}, "notes_on_the_results": {"notes": ["No d or f shell in it has a moment of over 0.25 μB, so the model takes the atoms with the largest moments for its spins. Such moments needn't act as rigid spins, so its temperatures may be far off.", "An oxide or a halide without a gap is often a false metal, whose couplings can be far from the real crystal's.", "In this calculation it is a metal.", "All of one atom's couplings add up to: F +44.3 meV. The model fades them out between 12 and 24 Å, and each sum is of the faded ones, though the chief couplings are given whole.", "In the model this order is stable against every small turn, so no spiral, canting or other order lies lower.", "Moments this small change their size as they turn, which the model leaves out, so the temperatures may be wrong by a factor of two or more.", "The magnons are from linear spin-wave theory without anisotropy. Their stiffness is the geometric mean of three principal values that run from 51 to 770 meV Å². The higher magnons would be broadened by the electrons' spin flips. The model holds these small moments at a fixed size, so its magnons may be far off.", "The response is on a k-mesh of 1,000 points, with a smearing of 0.1 eV.", "A metal's distant couplings converge slowly. In our test on 142 metals of up to 16 atoms, by the force theorem, a k-mesh 1.5 times as fine, with the couplings faded out by 36 Å, changed the mean-field temperature by a median 1%. It changed those stiffnesses and magnon speeds that we would give as values by a median 3%, and one in ten by over 14%, and it reversed the order's stability against small turns in 9 of the metals.", "The remaining notes are on the crystal's structure and ground state.", "The magnetic order is undecided, since the lowest states are too close to rank with confidence.", "The crystal's carriers and moments are those of holes in its anions' p bands. A functional without exact exchange spreads such holes too far, and so can a hybrid on the same symmetric structure. A real crystal would probably trap them, on single anions or in bonds between two, and not be a magnetic metal."]}, "run_times": {"this_property": ["r²SCAN single point (8 atoms, 128 k-points, spin-polarised, light settings): 7 s on 4 vCPUs (AMD EPYC).", "r²SCAN single point with exchange couplings (8 atoms, 10×10×10 k-mesh, spin-polarised): 6.0 min on 8 vCPUs (Intel Xeon).", "UppASD, classical Heisenberg Monte Carlo temperature scan with the model's ground state and spin waves (6 spins and 8,646 couplings per cell, supercells of some thousands of spins): 9.4 min on 2 vCPUs (AMD EPYC).", "Together these used 67 vCPU-minutes."]}}